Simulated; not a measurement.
{"material": "amorphous Ga₀.₉Mg₀.₁O₁.₄₅ on 4H-SiC", "family": "amorphous insulators on GaN and silicon carbide", "design": {"channel": "4H-SiC", "host": "Ga", "guest": "Mg", "share": 0.1, "nitrogen": 0}, "what": "band alignment of amorphous Ga₀.₉Mg₀.₁O₁.₄₅ on 4H-SiC(0001)", "method": "The line-up is the mean of 10 stacks in r²SCAN, and the insulator's edges are the median of 6 vibrating cells in dielectric-dependent PBE0. All were quenched with the learned potential PET-MAD. The channel's edges are HSE06's, with spin–orbit coupling. The code is our DFT code, but for the channel's lattice and spin–orbit shift and the permittivity, which are VASP's. The interfaces are abrupt, with no interlayer. A stack has a gap if r²SCAN gives it over 0.3 eV at its one k-point. The others are averaged in, and the barriers are unsound if they are the majority. The optical permittivity is from r²SCAN in VASP.", "check_against_measurements": {"summary": "Barriers for holes were compared with 18 photoemission values from three groups, mostly of simple oxides on GaN. A change of insulator within one group's values was 0.63 eV off, against 1.03 eV for predicting no change, but among the metal oxides alone it was hardly better than predicting no change. Barriers for electrons failed the same check (1.6 eV off, no better than no change), and oxynitrides, the interface's own dipole and the other properties are unchecked.", "properties": {"barrier for holes": {"bar": "missed, with an error in a change of 0.63 eV, where 0.5 was allowed and predicting no change gives 1.03", "least_change_taken_as_resolved": "0.65 eV"}}, "failed": {"barrier for electrons": "an error in a change of 1.63 eV, against a bar of 0.50 and 1.60 for predicting no change"}}, "known_limit": "Against 12 measured cases on GaN and SiC, ten of this method's conduction edges were within about 0.8 eV, as often high as low. MgO's was about 3 eV too low, and that of an oxide of Al and Ti 1.5 eV too high. So a change in the barrier for electrons between insulators was no better than predicting none.", "caveats": ["By our own rule, a cell is partly crystallised if its cations' strongest Bragg peak is over half a perfect crystal's. Glassy ones have 0.15 to 0.4 of it, and some lie between.", "The hybrid's gaps of these glasses can miss those of real films by about 2 eV either way. Silica's is 9.9 eV against a measured 8.9 (Afanas'ev and Stesmans, 2000), and MgO's barriers on GaN are 2.3 eV for holes and 0.1 for electrons, against a measured 1.2 and 2.8 (Supardan and colleagues, 2019)."], "percent_of_stacks_with_a_gap": 100.0, "channel_gap_ev": 3.137, "values": {"electron_barrier_ev": -0.819, "hole_barrier_ev": 2.507, "insulator_gap_ev": 4.825, "density_g_cm3": 4.902, "optical_permittivity": 3.379}, "standard_errors_of_sampling": {"electron_barrier_ev": 0.079, "hole_barrier_ev": 0.071, "insulator_gap_ev": 0.089, "density_g_cm3": 0.058, "optical_permittivity": 0.043}, "partly_crystallised_but_counted_with_the_rest": {"stacks": "0 of 10", "cells_of_the_glass": "0 of 6"}, "definitions": "The barrier for holes is the channel's valence edge less the insulator's, and that for electrons is the insulator's conduction edge less the channel's. By our own rule, the glass's valence edge passes over one filled level for every 20 anions, which in oxides usually puts it 0.2 to 0.7 eV under the highest, and with nitrogen can put it further. Its conduction edge passes over up to as many empty levels that are spread over fewer than ten atoms.", "run_times": ["r²SCAN and HSE06 on the channel's crystal in our DFT code (8 atoms): 8 s on 16 vCPUs (Intel Xeon).", "melt, quench and vibrations of the glass with PET-MAD, 6 runs (125 atoms): 1,055 to 1,255 s each on 4 vCPUs (Intel Xeon).", "r²SCAN relaxation of the glass in our DFT code, 6 runs (125 atoms): 165 to 654 s each on 16 vCPUs (AMD EPYC, Intel Xeon).", "levels of the glass in our DFT code, once with HSE06 and twice with dielectric-dependent PBE0, 6 runs (125 atoms): 412 to 789 s each on 16 vCPUs (AMD EPYC, Intel Xeon).", "melt and quench of the insulator on the channel with PET-MAD, 10 runs (295 atoms): 1,247 to 1,895 s each on 16 vCPUs (AMD EPYC, Intel Xeon).", "r²SCAN relaxation of the stack in our DFT code, 10 runs (391 atoms): 173 to 507 s each on 16 vCPUs (AMD EPYC, Intel Xeon)."]}